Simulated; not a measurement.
{"formula": "(H3O)ReO4", "space_group": "P-1", "property": "band gap", "method": {"name": "HSE06, without phonons or spin–orbit coupling, but for the values that name the coupling", "program": "dft", "known_error": "In our tests on crystals of molecules or rare-gas atoms, HSE06's gap was 2 to 4.6 eV narrower than our G₀W₀'s and 3.8 narrower than one measured band gap, though 0.3 above one edge of absorption."}, "notes": ["HSE06's band edges were sought on its k-mesh, at points where the ground state's bands lie at or near their edges, and where its own levels pointed to a narrower gap. So a place that symmetry doesn't fix is usually taken from those bands, and is only rough.", "The change that spin–orbit coupling makes to the gap is from HSE06 made self-consistent with it.", "Coordinates of k are in the reciprocal axes of the conventional cell."], "values": {"band_gap_eV": 5.59, "gap_type": "indirect", "valence_top_at": "near k = (0.09, 0.12, −0.34)", "conduction_bottom_at": "Γ", "least_direct_gap_eV": 5.62, "least_direct_gap_at": "near k = (0.04, 0.05, −0.33)", "band_gap_with_spin_orbit_eV": 5.57, "gap_type_with_spin_orbit": "indirect, but nearly direct", "least_direct_gap_with_spin_orbit_eV": 5.59}, "structure": {"cell": {"a": 5.743, "b": 6.097, "c": 6.968, "alpha": 63.88, "beta": 67.56, "gamma": 87.87}, "sites": [["Re", "2i", 0.1354, 0.3819, 0.2463], ["O", "2i", 0.1539, 0.5695, 0.5956], ["O", "2i", 0.09, 0.2546, 0.0811], ["O", "2i", 0.2587, 0.1754, 0.4353], ["O", "2i", 0.3413, 0.6621, 0.065], ["O", "2i", 0.3654, 0.1091, 0.7812], ["H", "2i", 0.2611, 0.1866, 0.8801], ["H", "2i", 0.3165, 0.1407, 0.6477], ["H", "2i", 0.3473, 0.9258, 0.8861]], "relaxed_in": "r²SCAN+rVV10", "starting_structure": "a calculated one from the Alexandria database"}, "ground_state": {"method": "r²SCAN+rVV10", "program": "dft", "energy_above_hull_meV_per_atom": 0, "band_gap_eV": 4.5, "band_gap_with_spin_orbit_eV": 4.47, "magnetic_order": "none"}, "run_times": {"this_property": ["HSE06 single point with band energies, 2 runs (18 atoms): 16 s (3×3×3 k-mesh, bands at 2 k-points) and 17 s (36 k-points, bands at 8 k-points) on 16 vCPUs (Intel Xeon).", "HSE06+SOC single point with band energies (18 atoms, 3×3×3 k-mesh, bands at 2 k-points): 78 s on 16 vCPUs (Intel Xeon).", "Together these used 30 vCPU-minutes."]}}